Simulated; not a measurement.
{"defect": "interstitial O", "place": "0.8 Å into the amorphous SiO₂ from interface 2, orthorhombic Hf₀.₅Zr₀.₅O₂(100) over amorphous SiO₂", "stack": "orthorhombic Hf₀.₅Zr₀.₅O₂(100) on amorphous SiO₂", "series": ["interstitial O in a stack of orthorhombic Hf₀.₅Zr₀.₅O₂(100) on amorphous SiO₂, by its depth at interface 2, orthorhombic Hf₀.₅Zr₀.₅O₂(100) over amorphous SiO₂"], "model": "The clean cell has 261 atoms and is 11.3 × 11.3 Å in the plane. It repeats 13 Å of orthorhombic Hf₀.₅Zr₀.₅O₂ and 13 Å of amorphous SiO₂, with no vacuum. The periodic stack has 13 Å of orthorhombic Hf₀.₅Zr₀.₅O₂(100), at its own lattice, and 13 Å of amorphous SiO₂, with two abrupt interfaces and no hydrogen. The crystal's longest axis is normal to the interfaces, so it is polarised along them, and not across them. The glass was melted and quenched between the crystal's faces, with springs to keep the crystal whole, on the learned potential NEP89, and then annealed on the learned potential PET-MAD, while a restraint kept the layers from polarising along the normal. This one was chosen from 8 that r²SCAN relaxed, by their energies, gaps, built-in fields and odd coordinations. It was made with Hf, of which Zr then replaced half, in an ordered pattern. r²SCAN aged it by keeping whichever of 252 local disturbances lowered it, and relaxed its atoms and its period. It is one model of many possible local structures.", "method": "Plane-wave PAW DFT in our DFT code, with waves that fade out about a cutoff of 510 eV and end at 561, the one k-point (¼, ¼, ¼) and 0.01 eV of Gaussian smearing. The meta-GGA r²SCAN and the screened hybrid HSE06 each relaxed all the atoms, at a fixed lattice. The learned potential PET-MAD, which knows no charge, relaxed 78 starts near this site and proposed 32 forms. Rough neutral single points, and then the relaxed states' orbitals, suggested which charges could be stable with the Fermi level between about -0.5 and 7.0 eV on HSE06's scale below. No charge past ±4 was tried, nor past ±2 in a cell that differs from the clean one only by an O atom or an added H. r²SCAN relaxed the likeliest forms, and some that were built by rule, with the charge +2, +1, 0, −1 or −2. In each charge that it held, it also relaxed any new form among the lowest two that another learned potential found from those forms and 32 or more distortions. That search had two rounds, whose starts and forms are counted together, repeats included. The second had more and other distortions, and handed up to twice as many forms to r²SCAN. HSE06 relaxed the lowest of them and further starts, with the charge +2, +1, 0, −1 or −2. Each charge's lowest state was then solved again, in every functional, with a free spin and a search for lower electronic states. A charge counts only if it stays at the defect. Its periodic images are removed by this study's own solution of Komsa and Pasquarello's model, with a Gaussian charge and a fitted dipole between layers of calculated permittivity, lined up at the far atoms. As a check, HSE06 relaxed each state again in a cell of twice the area, without that search. A layer's band edges are calculated apart, in the same functional on a k-mesh, and lined up by the potential at its inner atoms. They are the bulk material's, and lack a thin layer's confinement, though a monolayer's are those of the lone sheet. A crystal's have r²SCAN's shift from spin–orbit coupling, which nothing else has, and a glass's lie in the tails of its bands. No energy has vibrations or temperature.", "known_errors": "Against 10 measured levels of dangling bonds at Si and SiC under SiO₂, HSE06 was 0.58 eV off on average (28% of the gap). That failed our check, as it did no better between like cases than predicting no change. On Si its +1/0 levels were on average 0.31 eV too low (28%), and its 0/−1 levels 0.13 eV too high (12%). On SiC those of a C adatom over a second-layer C, which may not be the measured centre, were 2.01 eV too high (62%). Against 46 measured levels of main-group defects in bulk crystals, placed in the middle of such stacks' channels, HSE06 gave a value for 43, and was 0.13 eV off on average (7% of the gap). That missed our marks, but beat predicting no change between like cases. Against 24 measured levels of transition metals placed likewise, HSE06 was 0.18 eV off on average (13% of the gap). That passed our check. Against 9 measured levels in insulators, which are less surely assigned, HSE06 gave a value for 7, and was 0.54 eV off on average (8% of the insulator's calculated gap), mostly too low. That missed our marks, but beat predicting no change between like cases. Against 36 measured valence offsets at insulators, HSE06 was 0.73 eV off on average (36% of their size), mostly too low. That missed our marks, but beat predicting no change between like cases. HSE06's isotropic hyperfine couplings were a median of 22% from 9 measured ones. That missed our marks, but beat predicting no change between like cases. A 4×4 k-mesh moved r²SCAN's formation energies of seven defects by up to 0.03 eV (about 1%) in a stack on Si that is 12 Å wide, and a Si vacancy's by 0.18 eV (about 5%) in one of 11 Å. The search for forms had one round unless the method says two, and it can miss a lower one, above all in a glass. After one round, a harder search put some charge over 0.1 eV lower in r²SCAN in 18 of 70 random defects, by 0.55 eV on average (19% of those formation energies) and up to 1.3. After two, a third round did so in 8 of 50 others, by 0.47 eV on average (23% of those formation energies) and up to 1.0. A state with fewer than two unpaired electrons had our DFT code's light search for lower electronic states, and its standard one lowered none of 180 such states. In 139 defects, VASP's r²SCAN levels on the same structures differed by 0.02 eV on average (0.8% of the first layer's HSE06 gap).", "notes": ["In HSE06 these atoms have left their sites in the clean stack, by up to 1.5 Å: in charge +2, O203. The energies and levels of such a charge include that rearrangement.", "In HSE06's charge +2 the defect's rebonding has left Si171 short of a bond, about 5 Å away and 0.7 Å into the amorphous SiO₂ from interface 2, orthorhombic Hf₀.₅Zr₀.₅O₂(100) over amorphous SiO₂. A carrier on such an atom counts as staying at the defect, but the place given and the model of the images don't follow it there. ", "A cell of twice the area moves HSE06's energy of charge −2 by -0.19 eV, so the values aren't converged to better than that.", "The defect may have further levels in its own layer's wider gap, since a charge whose orbital lies in the bands of orthorhombic Hf₀.₅Zr₀.₅O₂ can't be kept on it here."], "conventions": "Edges, levels and orbitals count from each functional's own valence edge of orthorhombic Hf₀.₅Zr₀.₅O₂, where that layer comes nearest to the defect. A formation energy has the Fermi level there, and exchanges atoms with O₂ molecules. Atoms keep their numbers in the clean stack. The near atoms' places count from the defect's centre, with z across the layers. Each is at its periodic image nearest that, so a bond may cross the cell's edge. An IAO charge is an atom's charge in our DFT code's intrinsic atomic orbitals. A distortion includes any shift of whole layers against each other, which so small a cell can exaggerate.", "band_edges_eV": {"HSE06": {"orthorhombic Hf₀.₅Zr₀.₅O₂": {"valence": 0.0, "conduction": 5.57}, "amorphous SiO₂": {"valence": -0.47, "conduction": 7.0}}, "HISS": {"orthorhombic Hf₀.₅Zr₀.₅O₂": {"valence": 0.0, "conduction": 6.44}, "amorphous SiO₂": {"valence": -0.5, "conduction": 8.04}}, "TASK": {"orthorhombic Hf₀.₅Zr₀.₅O₂": {"valence": 0.0, "conduction": 5.2}, "amorphous SiO₂": {"valence": -0.46, "conduction": 8.04}}, "r²SCAN": {"orthorhombic Hf₀.₅Zr₀.₅O₂": {"valence": 0.0, "conduction": 4.45}, "amorphous SiO₂": {"valence": -0.37, "conduction": 5.99}}, "G₀W₀ from HSE06, in the bulk crystal, on HSE06's scale, with no like correction to the defect's levels": {"known_error": "G₀W₀'s edges aren't shown to be better than the hybrids'. It has no vertex terms or vibrations, its gap of Si is 1.41 eV, or 26% over the 1.12 measured at room temperature, and a start from r²SCAN made seven crystals' gaps 6 to 15% narrower.", "orthorhombic Hf₀.₅Zr₀.₅O₂": {"valence": -0.77, "conduction": 5.62}}}, "lowest held charges as the Fermi level rises through the gap of orthorhombic Hf₀.₅Zr₀.₅O₂": {"HSE06": ["+2", "+1", "0", "−2"], "HISS": ["+2", "+1", "0", "−2"], "TASK": ["+2", "+1", "0", "−2"], "r²SCAN": ["+2", "+1", "0", "−2"]}, "charge_transition_levels": [{"charges": "+2/+1", "eV": {"HSE06": 1.33, "HISS": 1.9, "TASK": 0.37, "r²SCAN": 0.51}, "against orthorhombic Hf₀.₅Zr₀.₅O₂": {"in the gap": ["HSE06", "HISS", "TASK", "r²SCAN"]}, "in_HSE06": {"both_charges_can_be_the_lowest": true, "mass_weighted_distortion_angstrom_root_u": 10.6, "note": "The two charges differ in their bonds, so the distortion and any relaxation energy include that rebonding, which may have a barrier.", "from the edges of orthorhombic Hf₀.₅Zr₀.₅O₂, eV": {"over_valence": 1.33, "under_conduction": 4.24}, "from the edges of amorphous SiO₂, eV": {"over_valence": 1.8, "under_conduction": 5.67}, "eV in a cell of twice the area": 1.35}}, {"charges": "+1/0", "eV": {"HSE06": 1.48, "HISS": 2.02, "TASK": 0.97, "r²SCAN": 0.7}, "against orthorhombic Hf₀.₅Zr₀.₅O₂": {"in the gap": ["HSE06", "HISS", "TASK", "r²SCAN"]}, "in_HSE06": {"both_charges_can_be_the_lowest": true, "mass_weighted_distortion_angstrom_root_u": 5.2, "that without the shift of the whole orthorhombic Hf₀.₅Zr₀.₅O₂ against the rest": 4.7, "note": "The two charges differ in their bonds, so the distortion and any relaxation energy include that rebonding, which may have a barrier.", "from the edges of orthorhombic Hf₀.₅Zr₀.₅O₂, eV": {"over_valence": 1.48, "under_conduction": 4.09}, "from the edges of amorphous SiO₂, eV": {"over_valence": 1.95, "under_conduction": 5.52}, "at the fixed atoms of charge +1": {"vertical_level_eV": 3.96, "relaxation_energy_eV": 2.48}, "eV in a cell of twice the area": 1.48}}, {"charges": "0/−1", "eV": {"HSE06": 3.36, "HISS": 4.04, "TASK": 2.58, "r²SCAN": 2.36}, "against orthorhombic Hf₀.₅Zr₀.₅O₂": {"in the gap": ["HSE06", "HISS", "TASK", "r²SCAN"]}, "in_HSE06": {"both_charges_can_be_the_lowest": false, "mass_weighted_distortion_angstrom_root_u": 5.7, "note": "The two charges differ in their bonds, so the distortion and any relaxation energy include that rebonding, which may have a barrier.", "from the edges of orthorhombic Hf₀.₅Zr₀.₅O₂, eV": {"over_valence": 3.36, "under_conduction": 2.2}, "from the edges of amorphous SiO₂, eV": {"over_valence": 3.84, "under_conduction": 3.64}, "at the fixed atoms of charge −1": {"vertical_level_eV": 0.31, "relaxation_energy_eV": 3.05}, "eV in a cell of twice the area": 3.34}}, {"charges": "0/−2", "eV": {"HSE06": 2.8, "HISS": 3.44, "TASK": 2.15, "r²SCAN": 1.99}, "against orthorhombic Hf₀.₅Zr₀.₅O₂": {"in the gap": ["HSE06", "HISS", "TASK", "r²SCAN"]}, "in_HSE06": {"both_charges_can_be_the_lowest": true, "mass_weighted_distortion_angstrom_root_u": 14.7, "note": "The two charges differ in their bonds, so the distortion and any relaxation energy include that rebonding, which may have a barrier.", "from the edges of orthorhombic Hf₀.₅Zr₀.₅O₂, eV": {"over_valence": 2.8, "under_conduction": 2.77}, "from the edges of amorphous SiO₂, eV": {"over_valence": 3.27, "under_conduction": 4.2}, "eV in a cell of twice the area": 2.7}}, {"charges": "−1/−2", "eV": {"HSE06": 2.24, "HISS": 2.84, "TASK": 1.72, "r²SCAN": 1.62}, "against orthorhombic Hf₀.₅Zr₀.₅O₂": {"in the gap": ["HSE06", "HISS", "TASK", "r²SCAN"]}, "in_HSE06": {"both_charges_can_be_the_lowest": false, "mass_weighted_distortion_angstrom_root_u": 11.4, "note": "The two charges differ in their bonds, so the distortion and any relaxation energy include that rebonding, which may have a barrier.", "from the edges of orthorhombic Hf₀.₅Zr₀.₅O₂, eV": {"over_valence": 2.24, "under_conduction": 3.33}, "from the edges of amorphous SiO₂, eV": {"over_valence": 2.71, "under_conduction": 4.76}, "at the fixed atoms of charge −1": {"vertical_level_eV": 4.87, "relaxation_energy_eV": 2.63}, "eV in a cell of twice the area": 2.06}}], "U = E(q+1) + E(q−1) − 2E(q), in eV, by q": {"+1": {"HSE06": 0.15, "HISS": 0.13, "TASK": 0.6, "r²SCAN": 0.18}, "0": {"HSE06": 1.89, "HISS": 2.02, "TASK": 1.61, "r²SCAN": 1.67}, "−1": {"HSE06": -1.13, "HISS": -1.2, "TASK": -0.85, "r²SCAN": -0.75}}, "charge_states": [{"charge": "+2", "formation_energy_eV": {"HSE06": -2.25, "HISS": -3.41, "r²SCAN": -0.82}, "in_HSE06": {"net_spin_moment_mu_B": 0, "atoms": [{"atom": "O262", "bonds_angstrom": {"O230": 1.395, "Si153": 1.681}, "bond_angles_degrees": [109.1], "iao_charge": -0.45}, {"atom": "Hf10", "bonds_angstrom": {"O150": 2.083, "O143": 2.112, "O109": 2.138, "O216": 2.165, "O125": 2.187, "O95": 2.196, "O114": 2.267}, "iao_charge": 1.62, "iao_charge_in_the_clean_stack": 1.65}, {"atom": "O203", "bonds_angstrom": {"O230": 1.4, "Zr5": 2.089}, "bond_angles_degrees": [107.7], "iao_charge": -0.44, "iao_charge_in_the_clean_stack": -0.8}, {"atom": "Si153", "bonds_angstrom": {"O195": 1.608, "O257": 1.609, "O216": 1.623, "O262": 1.681}, "bond_angles_degrees": [97.3, 105.5, 112.2, 112.8, 114.4, 114.7], "iao_charge": 1.78, "iao_charge_in_the_clean_stack": 1.76}, {"atom": "O230", "bonds_angstrom": {"O262": 1.395, "O203": 1.4, "Hf9": 2.65}, "bond_angles_degrees": [107.4, 113.9, 122.3], "iao_charge": -0.02, "iao_charge_in_the_clean_stack": -0.9}, {"atom": "Si171", "bonds_angstrom": {"O212": 1.599, "O150": 1.624, "O144": 1.624, "O251": 1.65}, "bond_angles_degrees": [95.0, 96.6, 110.2, 113.1, 115.3, 124.1], "iao_charge": 1.76, "iao_charge_in_the_clean_stack": 1.72}], "new_bonds_angstrom": {"Zr5–O95": 2.68, "Si153–O262": 1.68, "O203–O230": 1.4, "O230–O262": 1.39}, "broken_bonds_angstrom": {"Hf10–O203": 3.42, "Si153–O230": 2.51, "Si171–O203": 2.79}, "largest_move_of_a_host_atom_angstrom": {"within 5 Å": 1.53, "beyond": 0.34}, "localised_orbitals": [{"eV": 0.41, "spin": "both", "filling": 1.0, "share_on_the_near_atoms": 0.92, "largest_shares": {"O203": 0.34, "O230": 0.32, "O262": 0.18}}], "included_correction_for_periodic_images_eV": 0.06, "near_atoms_angstrom": {"O230": [0.86, -0.23, 0.14], "O203": [-0.29, -1.02, 0.34], "O262": [1.57, -0.8, -0.91], "Si170": [-0.14, 2.12, 0.22], "O249": [-1.39, 1.33, 0.94], "O142": [-0.06, 1.93, -1.36], "Zr5": [-1.21, -0.35, 2.09], "O248": [1.18, 2.01, 1.19], "O123": [0.68, -0.39, 2.71], "Si153": [1.57, -2.47, -0.75], "O144": [-2.75, -1.11, 0.85], "O131": [-0.25, -1.21, -3.01], "Hf9": [2.38, 0.59, 2.15], "O216": [1.53, -2.93, 0.81], "O257": [0.29, -3.16, -1.43], "Si163": [-0.89, -2.56, -2.38], "O212": [-2.25, -2.39, -1.5], "Si171": [-2.62, -2.52, 0.05], "O150": [-1.65, -3.54, 0.85], "O195": [2.96, -2.76, -1.5], "O95": [-0.65, -2.58, 3.48], "Hf10": [0.05, -4.0, 1.97], "O114": [1.77, -3.36, 3.29], "O251": [-4.05, -3.13, 0.61], "O143": [0.59, -5.4, 0.48], "O125": [-1.63, -5.27, 2.58], "O109": [0.73, -5.56, 3.27]}}, "change of HSE06's formation energy in a cell of twice the area, eV": -0.02, "higher_forms_without_the_electronic_search": {"HSE06": [{"eV_higher": 0.07, "net_spin_moment_mu_B": 0, "new_bonds_angstrom": {"Zr5–O95": 2.65, "Si153–O262": 1.69, "O203–O230": 1.39, "O230–O262": 1.41}, "broken_bonds_angstrom": {"Hf9–O230": 3.64, "Hf10–O203": 3.21, "Si153–O230": 2.53, "Si171–O203": 2.39}}], "r²SCAN": [{"eV_higher": 0.08, "net_spin_moment_mu_B": 0, "new_bonds_angstrom": {"Zr5–O95": 2.69, "Si153–O262": 1.69, "O203–O230": 1.41, "O230–O262": 1.45}, "broken_bonds_angstrom": {"Hf9–O230": 3.65, "Hf10–O203": 3.22, "Si153–O230": 2.54, "Si171–O203": 2.37}}, {"eV_higher": 0.89, "net_spin_moment_mu_B": 0, "new_bonds_angstrom": {"Zr5–O95": 2.61, "Si153–O262": 1.81, "Si170–O230": 2.03, "O203–O262": 1.44, "O230–O262": 1.43}, "broken_bonds_angstrom": {"Hf10–O203": 3.36, "Si153–O230": 2.92, "Si171–O203": 2.51}}, {"eV_higher": 1.16, "net_spin_moment_mu_B": 0, "new_bonds_angstrom": {"O230–O262": 1.28}, "broken_bonds_angstrom": {"Hf9–O230": 3.46}}, {"eV_higher": 1.28, "net_spin_moment_mu_B": 0, "new_bonds_angstrom": {"Si153–O198": 1.8, "O230–O262": 1.21}, "broken_bonds_angstrom": {"Hf9–O230": 3.19, "Si153–O230": 3.0}}]}}, {"charge": "+1", "formation_energy_eV": {"HSE06": -0.93, "HISS": -1.51, "r²SCAN": -0.3}, "in_HSE06": {"net_spin_moment_mu_B": 1, "atoms": [{"atom": "O262", "bonds_angstrom": {"O230": 1.301, "Zr5": 2.7}, "bond_angles_degrees": [120.3], "iao_charge": -0.16}, {"atom": "O230", "bonds_angstrom": {"O262": 1.301, "Si153": 1.753}, "bond_angles_degrees": [113.8], "iao_charge": -0.29, "iao_charge_in_the_clean_stack": -0.9}, {"atom": "Hf9", "bonds_angstrom": {"O123": 2.059, "O248": 2.067, "O91": 2.109, "O102": 2.146, "O112": 2.147, "O188": 2.222, "O139": 2.403}, "iao_charge": 1.6, "iao_charge_in_the_clean_stack": 1.64}], "new_bonds_angstrom": {"Zr5–O262": 2.7, "O230–O262": 1.3}, "broken_bonds_angstrom": {"Hf9–O230": 3.08}, "largest_move_of_a_host_atom_angstrom": {"within 5 Å": 0.57, "beyond": 0.13}, "hirshfeld_spins": {"O262": 0.59, "O230": 0.32}, "hyperfine_couplings_MHz": [{"atom": "O262", "isotope": "O-17", "isotropic": -54.7, "principal_values": [-276.0, 54.6, 57.3]}, {"atom": "O230", "isotope": "O-17", "isotropic": -36.8, "principal_values": [-159.4, 22.4, 26.5]}, {"atom": "O203", "isotope": "O-17", "isotropic": -6.2, "principal_values": [-12.6, -3.1, -3.0]}, {"atom": "Si153", "isotope": "Si-29", "isotropic": 9.5, "principal_values": [8.0, 10.0, 10.5]}], "localised_orbitals": [{"eV": 3.08, "spin": "down", "filling": 0.0, "share_on_the_near_atoms": 0.96, "largest_shares": {"O262": 0.56, "O230": 0.3}}], "included_correction_for_periodic_images_eV": 0.06, "near_atoms_angstrom": {"O262": [0.07, -0.33, -0.4], "O230": [1.32, -0.69, -0.44], "Si170": [-0.19, 2.1, 0.17], "O249": [-1.49, 1.37, 0.84], "Zr5": [-1.27, -0.34, 1.94], "O248": [1.14, 1.85, 1.08], "O142": [-0.14, 2.02, -1.43], "O203": [-0.94, -2.21, 1.11], "O123": [0.66, -0.51, 2.54], "Si153": [1.56, -2.41, -0.65], "O144": [-2.88, -0.97, 0.77], "O131": [-0.15, -1.16, -2.99], "Hf9": [2.36, 0.58, 2.16], "O257": [0.3, -3.06, -1.38], "O212": [-2.17, -2.26, -1.4], "O216": [1.58, -3.01, 0.83], "Si163": [-0.88, -2.46, -2.33], "O139": [3.46, -1.22, 1.0], "O188": [3.89, 1.2, 0.67], "O91": [1.77, 1.8, 3.78], "O102": [2.89, -0.99, 3.53], "O112": [4.1, 1.18, 3.27]}}, "change of HSE06's formation energy in a cell of twice the area, eV": 0.0, "higher_forms_without_the_electronic_search": {"r²SCAN": [{"eV_higher": 0.26, "net_spin_moment_mu_B": 1, "new_bonds_angstrom": {"Si153–O262": 1.75, "O230–O262": 1.31}, "broken_bonds_angstrom": {"Si153–O230": 2.7}}, {"eV_higher": 1.13, "net_spin_moment_mu_B": 1, "new_bonds_angstrom": {"Si153–O203": 1.77, "Si153–O262": 2.0, "O195–O262": 1.34}, "broken_bonds_angstrom": {"Si153–O195": 2.87}}]}}, {"charge": "0", "formation_energy_eV": {"HSE06": 0.55, "HISS": 0.51, "r²SCAN": 0.39}, "in_HSE06": {"net_spin_moment_mu_B": 0, "atoms": [{"atom": "O262", "bonds_angstrom": {"O230": 1.429, "Si170": 1.894, "Zr5": 2.272}, "bond_angles_degrees": [92.4, 114.9, 120.2], "iao_charge": -0.43}], "new_bonds_angstrom": {"Zr5–O262": 2.27, "Si170–O262": 1.89, "O230–O262": 1.43}, "largest_move_of_a_host_atom_angstrom": {"within 5 Å": 0.32, "beyond": 0.1}, "localised_orbitals": [{"eV": 0.16, "spin": "both", "filling": 1.0, "share_on_the_near_atoms": 0.78, "largest_shares": {"O262": 0.32, "O230": 0.26, "O216": 0.06}}], "included_correction_for_periodic_images_eV": 0.0, "near_atoms_angstrom": {"O262": [0.0, 0.0, 0.0], "O230": [1.34, -0.49, -0.07], "Si170": [-0.16, 1.88, 0.14], "Zr5": [-1.24, -0.34, 1.87], "O249": [-1.6, 1.39, 0.84], "O142": [-0.12, 2.03, -1.47], "O248": [1.18, 1.91, 1.15], "Si153": [1.52, -2.14, -0.48], "O203": [-0.98, -2.26, 1.14], "O123": [0.65, -0.54, 2.62], "O257": [0.3, -2.82, -1.26], "O144": [-2.9, -1.0, 0.77], "O131": [-0.22, -1.05, -2.98], "Hf9": [2.36, 0.5, 2.09], "Si163": [-0.87, -2.36, -2.28], "O212": [-2.21, -2.23, -1.39], "O216": [1.58, -2.98, 0.9]}}, "change of HSE06's formation energy in a cell of twice the area, eV": 0.01, "higher_forms_without_the_electronic_search": {"r²SCAN": [{"eV_higher": 0.46, "net_spin_moment_mu_B": 0, "new_bonds_angstrom": {"Zr5–O230": 2.59, "Si153–O262": 1.67, "Si170–O230": 2.03, "O230–O262": 1.45}, "broken_bonds_angstrom": {"Si153–O230": 2.67}}, {"eV_higher": 0.58, "net_spin_moment_mu_B": 0, "new_bonds_angstrom": {"Si153–O262": 1.66, "Si170–O230": 1.88, "O230–O262": 1.44}, "broken_bonds_angstrom": {"Si153–O230": 2.76}}, {"eV_higher": 0.77, "net_spin_moment_mu_B": 0, "new_bonds_angstrom": {"Zr5–O230": 2.56, "Hf9–O262": 2.23, "Si153–O262": 1.8, "O230–O262": 1.5}, "broken_bonds_angstrom": {"Hf9–O139": 3.16, "Hf9–O230": 3.21}}, {"eV_higher": 1.0, "net_spin_moment_mu_B": 0, "new_bonds_angstrom": {"Zr5–O230": 2.18, "Si153–O262": 1.68, "O195–O262": 1.49}, "broken_bonds_angstrom": {"Zr3–O93": 2.94, "Hf9–O230": 3.16, "Si153–O195": 2.5}}, {"eV_higher": 1.09, "net_spin_moment_mu_B": 0, "new_bonds_angstrom": {"Si158–O262": 1.83, "O230–O262": 1.48}, "broken_bonds_angstrom": {"Hf9–O230": 2.98}}, {"eV_higher": 1.13, "net_spin_moment_mu_B": 0, "new_bonds_angstrom": {"Si170–O262": 1.65, "O248–O262": 1.47}, "broken_bonds_angstrom": {"Si170–O248": 2.43}}]}}, {"charge": "−1", "formation_energy_eV": {"HSE06": 3.91, "HISS": 4.55, "r²SCAN": 2.76}, "in_HSE06": {"net_spin_moment_mu_B": 1, "atoms": [{"atom": "O262", "bonds_angstrom": {"Si153": 1.627, "Hf9": 2.169}, "bond_angles_degrees": [137.8], "iao_charge": -0.77}, {"atom": "O230", "bonds_angstrom": {"Si170": 1.761, "Zr5": 2.125}, "bond_angles_degrees": [97.8], "iao_charge": -0.58, "iao_charge_in_the_clean_stack": -0.9}, {"atom": "Hf9", "bonds_angstrom": {"O248": 2.043, "O123": 2.077, "O188": 2.165, "O262": 2.169, "O102": 2.183, "O91": 2.247, "O112": 2.269}, "iao_charge": 1.63, "iao_charge_in_the_clean_stack": 1.64}, {"atom": "O139", "bonds_angstrom": {"Si158": 1.59, "Zr3": 2.027}, "bond_angles_degrees": [164.8], "iao_charge": -0.89, "iao_charge_in_the_clean_stack": -0.88}, {"atom": "Si153", "bonds_angstrom": {"O257": 1.625, "O262": 1.627, "O216": 1.634, "O195": 1.639}, "bond_angles_degrees": [99.0, 100.5, 105.8, 110.5, 118.8, 122.7], "iao_charge": 1.77, "iao_charge_in_the_clean_stack": 1.76}], "new_bonds_angstrom": {"Zr5–O230": 2.13, "Hf9–O262": 2.17, "Si153–O262": 1.63, "Si170–O230": 1.76}, "broken_bonds_angstrom": {"Hf9–O139": 2.99, "Hf9–O230": 3.17, "Si153–O230": 2.94}, "largest_move_of_a_host_atom_angstrom": {"within 5 Å": 1.75, "beyond": 0.17}, "hirshfeld_spins": {"O230": 0.6, "O262": 0.27}, "hyperfine_couplings_MHz": [{"atom": "O230", "isotope": "O-17", "isotropic": -109.1, "principal_values": [-322.7, -2.8, -1.7]}, {"atom": "O262", "isotope": "O-17", "isotropic": -103.1, "principal_values": [-202.2, -54.0, -53.1]}, {"atom": "O249", "isotope": "O-17", "isotropic": -26.7, "principal_values": [-48.6, -16.1, -15.6]}, {"atom": "Si170", "isotope": "Si-29", "isotropic": 22.6, "principal_values": [20.2, 23.6, 24.0]}], "localised_orbitals": [{"eV": 0.33, "spin": "down", "filling": 1.0, "share_on_the_near_atoms": 0.7, "largest_shares": {"O262": 0.22, "O230": 0.17, "O139": 0.15, "O208": 0.06}}, {"eV": 0.75, "spin": "up", "filling": 1.0, "share_on_the_near_atoms": 0.85, "largest_shares": {"O262": 0.4, "O230": 0.28, "O139": 0.12, "O249": 0.07}}, {"eV": 4.36, "spin": "down", "filling": 0.0, "share_on_the_near_atoms": 0.89, "largest_shares": {"O230": 0.53, "O262": 0.24}}], "included_correction_for_periodic_images_eV": 0.06, "near_atoms_angstrom": {"O230": [-0.21, 0.14, 0.03], "O262": [1.77, -0.53, 0.14], "Si170": [-0.26, 1.89, 0.13], "Zr5": [-1.28, -0.29, 1.82], "O249": [-1.76, 1.49, 0.85], "O248": [1.11, 1.97, 1.15], "O142": [-0.21, 2.1, -1.48], "Si153": [1.69, -2.06, -0.4], "O203": [-0.98, -2.25, 1.19], "O123": [0.57, -0.52, 2.66], "O257": [0.4, -2.66, -1.18], "Hf9": [2.25, 0.5, 1.99], "O131": [-0.2, -0.99, -2.98], "O144": [-2.9, -1.02, 0.76], "Si163": [-0.77, -2.3, -2.21], "O212": [-2.14, -2.23, -1.37], "O216": [1.64, -3.01, 0.94], "O195": [2.86, -2.33, -1.51], "O188": [3.92, 0.98, 0.69], "O139": [3.96, -1.67, 0.84], "O91": [1.73, 1.73, 3.79], "O102": [2.92, -1.05, 3.38], "Si158": [4.65, -0.39, 0.19], "Zr3": [3.43, -3.19, 2.07], "O112": [4.03, 1.15, 3.24]}}, "change of HSE06's formation energy in a cell of twice the area, eV": -0.02, "higher_forms_without_the_electronic_search": {"r²SCAN": [{"eV_higher": 0.46, "net_spin_moment_mu_B": 1, "new_bonds_angstrom": {"Zr5–O230": 2.18, "Si153–O262": 1.63, "Si170–O230": 1.75}, "broken_bonds_angstrom": {"Si153–O230": 3.03}}, {"eV_higher": 0.53, "net_spin_moment_mu_B": 1, "new_bonds_angstrom": {"Zr5–O230": 2.22, "Hf7–O139": 2.25, "Hf9–O262": 2.44, "Si153–O262": 1.65, "Si158–O262": 1.91, "Si170–O230": 1.79}, "broken_bonds_angstrom": {"Hf9–O139": 3.47, "Hf9–O230": 3.26, "Si153–O230": 3.1}}, {"eV_higher": 1.0, "net_spin_moment_mu_B": 1, "new_bonds_angstrom": {"Zr5–O230": 2.08, "Hf9–O262": 1.99, "Si153–O262": 1.61, "Si170–O230": 1.72}, "broken_bonds_angstrom": {"Hf9–O91": 3.47, "Hf9–O102": 3.23, "Hf9–O112": 3.41, "Si153–O230": 3.36, "Si171–O203": 2.57}}]}}, {"charge": "−2", "formation_energy_eV": {"HSE06": 6.15, "HISS": 7.4, "r²SCAN": 4.37}, "in_HSE06": {"net_spin_moment_mu_B": 0, "atoms": [{"atom": "O262", "bonds_angstrom": {"Si153": 1.644, "Si158": 1.881, "Hf9": 2.228}, "bond_angles_degrees": [95.6, 123.0, 126.3], "iao_charge": -0.87}, {"atom": "Hf9", "bonds_angstrom": {"O248": 2.002, "O123": 2.057, "O230": 2.135, "O188": 2.15, "O262": 2.228, "O102": 2.308, "O91": 2.351}, "iao_charge": 1.63, "iao_charge_in_the_clean_stack": 1.64}, {"atom": "O112", "bonds_angstrom": {"Zr2": 1.961, "Hf18": 2.054, "Zr13": 2.087}, "bond_angles_degrees": [110.7, 114.5, 121.4], "iao_charge": -0.73, "iao_charge_in_the_clean_stack": -0.77}, {"atom": "O139", "bonds_angstrom": {"Si158": 1.64, "Zr3": 2.145, "Hf7": 2.224}, "bond_angles_degrees": [102.3, 109.9, 141.0], "iao_charge": -0.87, "iao_charge_in_the_clean_stack": -0.88}, {"atom": "Si153", "bonds_angstrom": {"O257": 1.603, "O216": 1.613, "O195": 1.63, "O262": 1.644}, "bond_angles_degrees": [101.1, 102.4, 103.0, 104.2, 120.7, 127.2], "iao_charge": 1.77, "iao_charge_in_the_clean_stack": 1.76}, {"atom": "O230", "bonds_angstrom": {"Si170": 1.722, "Zr5": 2.115, "Hf9": 2.135}, "bond_angles_degrees": [99.7, 102.1, 104.6], "iao_charge": -0.83, "iao_charge_in_the_clean_stack": -0.9}], "new_bonds_angstrom": {"Zr5–O230": 2.11, "Hf7–O139": 2.22, "Hf9–O262": 2.23, "Si153–O262": 1.64, "Si158–O262": 1.88, "Si170–O230": 1.72}, "broken_bonds_angstrom": {"Hf9–O112": 2.87, "Hf9–O139": 3.56, "Si153–O230": 3.17}, "largest_move_of_a_host_atom_angstrom": {"within 5 Å": 1.49, "beyond": 0.26}, "included_correction_for_periodic_images_eV": 0.08, "near_atoms_angstrom": {"O230": [0.21, 0.29, 0.51], "Si170": [-0.2, 1.94, 0.25], "Zr5": [-1.37, -0.28, 1.78], "O142": [-0.12, 2.01, -1.39], "O249": [-1.76, 1.52, 0.82], "O262": [2.53, -0.72, 0.0], "Hf9": [1.91, 0.45, 1.79], "O203": [-0.98, -2.21, 1.12], "O248": [1.24, 2.23, 1.18], "O257": [0.56, -2.47, -1.23], "O123": [0.45, -0.62, 2.76], "Si153": [1.94, -2.18, -0.46], "O131": [-0.25, -0.93, -3.03], "O144": [-2.97, -1.02, 0.68], "Si163": [-0.69, -2.27, -2.21], "O212": [-2.05, -2.27, -1.38], "O216": [1.73, -2.93, 0.95], "O188": [3.79, 1.0, 0.91], "O195": [3.09, -2.67, -1.5], "Si158": [4.37, -0.36, 0.18], "O91": [1.7, 1.68, 3.79], "O102": [2.9, -1.01, 3.28], "O139": [4.58, -1.77, 1.0], "Zr3": [3.48, -3.2, 2.15], "Hf7": [-4.69, -1.53, 1.84], "O112": [4.14, 1.22, 3.42], "Zr2": [5.53, 1.64, 2.11], "Zr13": [3.34, 2.88, 4.41], "Hf18": [4.34, -0.37, 4.71]}}, "change of HSE06's formation energy in a cell of twice the area, eV": -0.19, "higher_forms_without_the_electronic_search": {"r²SCAN": [{"eV_higher": 0.3, "net_spin_moment_mu_B": 0, "new_bonds_angstrom": {"Zr5–O230": 2.0, "Hf7–O139": 2.26, "Hf9–O262": 2.38, "Si153–O262": 1.65, "Si158–O262": 1.86, "Si170–O230": 1.69}, "broken_bonds_angstrom": {"Hf9–O139": 3.51, "Hf9–O230": 2.96, "Si153–O230": 3.07}}, {"eV_higher": 0.39, "net_spin_moment_mu_B": 0, "new_bonds_angstrom": {"Zr5–O230": 1.97, "Hf7–O139": 2.36, "Hf9–O262": 2.09, "Si153–O262": 1.61, "Si170–O230": 1.68}, "broken_bonds_angstrom": {"Hf9–O139": 3.4, "Hf9–O230": 3.07, "Si153–O230": 3.06}}, {"eV_higher": 0.43, "net_spin_moment_mu_B": 0, "new_bonds_angstrom": {"Zr5–O262": 1.95, "Si170–O262": 1.68}, "broken_bonds_angstrom": {"Hf9–O139": 3.31}}]}}], "to_add_to_HSE06's_formation_energies_eV": {"with O from amorphous SiO₂ that is in equilibrium with the element Si": 4.29}, "agreement_of_the_functionals": {"formation_energies_of_one_sign": "5 of 5"}, "run_times": ["r²SCAN relaxation in our DFT code, 16 runs (261 to 262 atoms): 148 to 1,971 s each on 16 vCPUs (AMD EPYC, Intel Xeon, Intel Xeon 6975P-C).", "search of the defect's forms with the learned potential PET-MAD, 2 runs (262 atoms): 415 to 507 s each on 16 vCPUs (AMD EPYC, Intel Xeon).", "r²SCAN single point with a search for lower states in our DFT code (261 atoms): 239 s on 16 vCPUs (AMD EPYC).", "r²SCAN rough single points on the proposed forms in our DFT code, 8 runs (262 atoms): 183 to 390 s each on 16 vCPUs (AMD EPYC, AMD EPYC 9755, Intel Xeon).", "relaxations with a learned potential, and not DFT, 9 runs (262 atoms): 8 to 22 s each on one shared H100.", "r²SCAN relaxation in our DFT code, 34 runs (262 atoms): 14 to 45 s each on one H100.", "r²SCAN single point with a search for lower states in our DFT code, 5 runs (262 atoms): 16 to 26 s each on one H100.", "HSE06 relaxation in our DFT code (261 atoms): 552 s on 16 vCPUs (AMD EPYC).", "HSE06 single point with a search for lower states in our DFT code (261 atoms): 51 s on one H200.", "HSE06 relaxation in our DFT code, 13 runs (262 to 523 atoms): 22 to 164 s each on one H100.", "HSE06 single point with a search for lower states in our DFT code, 5 runs (262 atoms): 53 to 61 s each on one H100.", "HISS single point with a search for lower states in our DFT code, 5 runs (262 atoms): 1,474 to 4,903 s each on 32 vCPUs (AMD EPYC, AMD EPYC 9755, Intel Xeon).", "HISS single point with a search for lower states in our DFT code (261 atoms): 76 s on one H100.", "TASK single point with a search for lower states in our DFT code, 6 runs (261 to 262 atoms): 261 to 690 s each on 16 vCPUs (AMD EPYC, AMD EPYC 9755, Intel Xeon, Intel Xeon 6975P-C).", "HSE06 single point with a search for lower states in our DFT code, 4 runs (262 atoms): 1,496 to 16,447 s each on 32 vCPUs (AMD EPYC, Intel Xeon).", "HSE06 relaxation in our DFT code (522 atoms): 51 s on one H200."]}